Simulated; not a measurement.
{"formula": "Sr3BCNCl2", "space_group": "Pnma", "property": "lattice thermal conductivity", "of": {"temperature_K": 600}, "method": {"name": "the phonons' Boltzmann equation with three-phonon, four-phonon and isotope scattering, and wave-like tunnelling between branches, on forces from r²SCAN", "program": "The DFT code, phono3py 4.13 and FourPhonon 1.3, with our own scripts for the force constants", "known_error": "In our test of r²SCAN near 300 K on 7 crystals with such strongly damped phonons, it was typically a factor of 1.4 from the measured value, and mostly too low."}, "notes": ["The crystal is taken as perfectly ordered, and any mixing of its elements on one kind of site, as in a solid solution, would usually lower the conductivity, and greatly if their masses differ widely.", "The conductivity is a mean over directions, for the perfect lattice as it is at 0 K, whether or not that survives to this temperature.", "The force constants were fitted to the forces in 46 randomly displaced supercells, with Born charges found by perturbation theory with r²SCAN.", "The strongest bonds set the cubic forces' share, which says little of a loosely held atom.", "The carriers' medians are weighted by the heat that each mode carries, and that of the free path needn't be the product of the other two. These medians follow whichever modes still carry the heat, so more scattering can raise them.", "The carriers' speed along a direction is only its part that way, and the figures that name no direction are of the mean.", "Branches are counted from the lowest at each wavevector.", "The phonons' mesh has 165 wavevectors, and a listed mode's share of the heat is that of all its equivalent wavevectors together. The modes nearest Γ also stand for the longer waves that the mesh misses, so their shares, and those of the lowest frequencies, depend on the mesh. The four-phonon rates are sampled at random, so the lifetime and share of a mode that is scattered mostly that way can be far off.", "Tunnelling between branches is in the conductivity, and is left out of the shares of the heat and of the medians.", "An element's sites are numbered in the order in which the structure lists them.", "Wavevectors q are in the reciprocal axes of the conventional cell.", "The remaining notes are on the crystal's structure and ground state.", "The gap in r²SCAN is typically 20 to 30% too narrow, by our tests."], "caution": "Some of these results are doubtful; see the notes after them.", "structure": {"cell": {"a": 14.617, "b": 4.073, "c": 11.674}, "sites": [["Sr", "4c", 0.1111, 0.25, 0.1325], ["Sr", "4c", 0.3241, 0.25, 0.3016], ["Sr", "4c", 0.3573, 0.25, 0.9381], ["B", "4c", 0.2557, 0.25, 0.6089], ["C", "4c", 0.2849, 0.25, 0.7265], ["N", "4c", 0.2426, 0.25, 0.4935], ["Cl", "4c", -0.0028, 0.25, 0.3603], ["Cl", "4c", 0.0435, 0.25, 0.8915]], "relaxed_in": "r²SCAN", "starting_structure": "a calculated one from the Materials Project"}, "values": {"conductivity_W_per_m_K": 0.91, "conductivity_by_axis_W_per_m_K": {"a": 0.51, "b": 1.4, "c": 0.77}, "isotopically_pure_conductivity_W_per_m_K": 0.92, "conductivity_in_100_nm_grains_W_per_m_K": 0.88, "conductivity_by_axis_within_one_100_nm_grain_W_per_m_K": {"a": 0.5, "b": 1.4, "c": 0.75}, "frequency_below_which_heat_is_carried_in_100_nm_grains_cm-1": {"50%": 73, "90%": 229}, "percent_of_heat_by_the_lowest_three_branches_in_100_nm_grains": 30, "lattice_thermal_diffusivity_mm2_per_s": 0.51, "isochoric_heat_capacity_MJ_per_m3_K": 1.77, "heat_carriers": {"median_free_path_nm": 2.7, "median_speed_km_per_s": 2.0, "median_lifetime_ps": 1.5, "percent_of_heat_capacity_that_carries_half_the_heat": 3.2}, "heat_carriers_along_the_best_direction": {"median_speed_km_per_s": 1.7, "median_lifetime_ps": 1.5, "percent_of_heat_capacity_that_carries_half_the_heat": 2.9}, "heat_carriers_along_the_worst_direction": {"median_speed_km_per_s": 1.4, "median_lifetime_ps": 1.5, "percent_of_heat_capacity_that_carries_half_the_heat": 0.72}, "frequency_below_which_heat_is_carried_cm-1": {"50%": 69, "90%": 223}, "percent_of_heat_by_frequency_cm-1": {"0 to 50": 41, "50 to 100": 31, "100 to 150": 13, "150 to 200": 3, "200 to 250": 2, "250 to 300": 2, "300 to 350": 5, "over 350": 2}, "percent_of_heat_by_branch": {"1": 12, "2": 9, "3": 11, "4": 7, "5": 4, "6": 3, "7 to 96": 54}, "modes_that_carry_the_most_heat": [{"branch": 4, "at": "q = (0, 1/11, 1/5)", "equivalent_wavevectors": 4, "frequency_cm-1": 40, "speed_km_per_s": 4.1, "lifetime_ps": 5.5, "percent_of_heat": 3.9}, {"branch": 3, "at": "q = (0, 1/11, 0)", "equivalent_wavevectors": 2, "frequency_cm-1": 38, "speed_km_per_s": 4.8, "lifetime_ps": 6.0, "percent_of_heat": 3.6}, {"branch": 2, "at": "q = (0, 1/11, 1/5)", "equivalent_wavevectors": 4, "frequency_cm-1": 29, "speed_km_per_s": 3.4, "lifetime_ps": 4.0, "percent_of_heat": 2.0}, {"branch": 1, "at": "q = (1/3, 1/11, 1/5)", "equivalent_wavevectors": 8, "frequency_cm-1": 28, "speed_km_per_s": 2.2, "lifetime_ps": 4.1, "percent_of_heat": 1.6}, {"branch": 1, "at": "q = (0, 1/11, 0)", "equivalent_wavevectors": 2, "frequency_cm-1": 9, "speed_km_per_s": 1.7, "lifetime_ps": 17, "percent_of_heat": 1.3}, {"branch": 7, "at": "q = (1/3, 0, 1/5)", "equivalent_wavevectors": 4, "frequency_cm-1": 43, "speed_km_per_s": 3.3, "lifetime_ps": 2.7, "percent_of_heat": 1.3}, {"branch": 3, "at": "q = (1/3, 0, 1/5)", "equivalent_wavevectors": 4, "frequency_cm-1": 26, "speed_km_per_s": 2.6, "lifetime_ps": 4.2, "percent_of_heat": 1.2}, {"branch": 2, "at": "q = (0, 1/11, 2/5)", "equivalent_wavevectors": 4, "frequency_cm-1": 36, "speed_km_per_s": 3.7, "lifetime_ps": 2.8, "percent_of_heat": 1.2}], "heat_capacity_weighted_anharmonic_linewidth_percent_of_frequency": 7.4, "that_linewidth_without_four_phonon_scattering_percent": 3.8, "cubic_forces_at_classical_thermal_displacements_percent_of_harmonic": 25, "four_phonon_percent_of_heat_carrying_phonons_scattering": 30, "tunnelling_percent_of_conductivity": 39}, "ground_state": {"method": "r²SCAN", "program": "dft", "energy_above_hull_meV_per_atom": 0, "magnetic_order": "none"}, "notes_on_the_results": {"notes": ["The conductivity would be 39% higher without four-phonon scattering, and 2% lower in the relaxation-time approximation.", "Our own correction for the longest sound waves, which phono3py's mesh samples poorly, gives 6% of the conductivity.", "The grains' walls are taken to scatter every phonon. The conductivity in grains includes 0.35 W/(m K) of tunnelling, which was calculated again with the walls' scattering added to the modes' widths. The values by axis within one grain include tunnelling.", "Tunnelling isn't calculated again for the mean values without four-phonon scattering and with one isotope of each element, but is held at 0.35 W/(m K).", "By the fitted force constants, the lowest optical mode at Γ is 14 cm⁻¹, moving the atoms mostly along b, with 76% of its kinetic energy on Sr (33% on Sr3 and 27% on Sr2) and 12% on Cl; and the lowest mode of the waves that double the cell, at q = (0, 0, 1/2), is 10 cm⁻¹, moving the atoms mostly along b, with 74% of its kinetic energy on Sr (28% on Sr3 and 25% on Sr2) and 16% on Cl. Under 40 cm⁻¹ the fit can be off by tens of cm⁻¹, and can hide a weak instability. A mode can be low because its atoms are heavy, so these shares needn't show which atom is held most loosely.", "At 600 K its phonons are strongly damped. Heat then also shifts their frequencies, which is left out, and can change the value by a third or more.", "In its harmonic spectrum, by frozen waves, a mode at Γ or on the zone's boundary is too soft, beside the calculation's noise, to be sure of its frequency or that it's real."]}, "run_times": {"this_property": ["Drawing of randomly displaced supercells: 3 s on 4 vCPUs (AMD EPYC).", "r²SCAN single point, 44 runs: from 12 s (128 atoms, 1 k-point) to 41 s (96 atoms, 2×2×2 k-mesh) on 16 vCPUs (AMD EPYC), summing to 14 min.", "r²SCAN single point, 6 runs (96 atoms, 1 k-point): 25 to 31 s each on 4 vCPUs (AMD EPYC), summing to 2.7 min.", "r²SCAN DFPT permittivity and Born charges with their ground state (32 atoms, 24 k-points, further k-points of its own for the field's response): 56 s on 16 vCPUs (AMD EPYC).", "phono3py and FourPhonon, phonon Boltzmann transport with three-phonon scattering and randomly sampled four-phonon processes, after a fit of force constants to given forces (32 atoms, 165 three-phonon q-points): 7.5 min on 16 vCPUs (AMD EPYC).", "Together these used 6.1 vCPU-hours."]}}